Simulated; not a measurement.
{"formula": "K2CuNiO4", "space_group": "Fdd2", "property": "electric field gradients and quadrupole couplings", "method": {"name": "r²SCAN+U (U = 3 eV on Cu and 2.4 eV on Ni)", "program": "our DFT code", "known_error": "In our tests on 74 crystals, none a known magnet or with a U, 83 quadrupole couplings lay typically 10% from the measured ones, but small ones can be far off, and in four salts with nearly degenerate d orbitals Fe's Mössbauer splittings were mostly 1.6 to 3 times too large."}, "notes": ["The gradients are for atoms at rest. Vzz is the tensor's principal value of largest size. A coupling is the size of eQVzz/h, for the isotope's tabulated quadrupole moment Q (Stone, IAEA, INDC(NDS)-0833, 2021). A site's number counts its element's sites in the structure's order.", "The gradient at Ni is less sure than the known error says. In our repeats of gradients over 0.3 × 10²¹ V/m² that passed our other checks, our DFT code's and VASP's sizes differed by over a quarter at 17 of 48 sites of Ni and 12 of 44 of Ir, against 4% of all others.", "The gradients are those of the magnetic state, whose order, uneven filling of the orbitals or slight distortion can give a site a gradient or an asymmetry that the structure's symmetry forbids. Where it makes a site's atoms differ, the largest is given. An NQR line leaves out the hyperfine field of that order, which would split it.", "The remaining notes are on the crystal's structure and ground state.", "In our tests on oxides, the gap in r²SCAN with a U missed measured ones by 0.5 eV on average, and was about as often too wide as too narrow.", "r²SCAN+U can choose the wrong magnetic order, or give one to a crystal that really has none.", "With a U, an order of the d orbitals can distort a crystal far more than it really does."], "caution": "Some of these results are doubtful; see the notes after them.", "structure": {"cell": {"a": 5.364, "b": 13.085, "c": 17.861}, "sites": [["K", "8a", 0, 0, 0], ["K", "8a", 0, 0, 0.3392], ["Cu", "8a", 0, 0, 0.1691], ["Ni", "8a", 0, 0, 0.6677], ["O", "16b", 0.0045, 0.3417, 0.9222], ["O", "16b", 0.0047, 0.3448, 0.4153]], "relaxed_in": "r²SCAN+U (U = 3 eV on Cu and 2.4 eV on Ni)", "starting_structure": "a calculated one from the Alexandria database"}, "values": {"sites": {"K1": {"Vzz_1e21_V_per_m2": 3.63, "asymmetry": 0.8, "isotope": "39K", "quadrupole_coupling_size_MHz": 5.3, "highest_NQR_line_MHz": 2.92}, "K2": {"Vzz_1e21_V_per_m2": 3.1, "asymmetry": 0.85, "isotope": "39K", "quadrupole_coupling_size_MHz": 4.53, "highest_NQR_line_MHz": 2.52}, "Cu": {"Vzz_1e21_V_per_m2": -7.49, "asymmetry": 0.41, "Vzz_axis": "along c", "isotope": "63Cu", "quadrupole_coupling_size_MHz": 39.9, "highest_NQR_line_MHz": 20.5}, "Ni": {"Vzz_1e21_V_per_m2": -13.9, "asymmetry": 0.58, "isotope": "61Ni", "quadrupole_coupling_size_MHz": 54.4, "highest_NQR_line_MHz": 28.7}, "O1": {"Vzz_1e21_V_per_m2": -5.46, "asymmetry": 0.96, "isotope": "17O", "quadrupole_coupling_size_MHz": 3.38, "highest_NQR_line_MHz": 0.9}, "O2": {"Vzz_1e21_V_per_m2": -9.9, "asymmetry": 0.44, "isotope": "17O", "quadrupole_coupling_size_MHz": 6.13, "highest_NQR_line_MHz": 1.78}}}, "ground_state": {"method": "r²SCAN+U", "program": "our DFT code", "energy_above_hull_meV_per_atom": 134, "magnetic_order": "antiferromagnetic"}, "notes_on_the_results": {"notes": ["By Löwdin's projections, Cu's d orbitals hold 9.19 electrons, and dxy + dx²−y² − (dxz + dyz)/2 − dz² is −0.66, with z along the axis of Vzz. These counts move charge from anions to cations, so they compare only between sites with like neighbours, and to about 0.03 electron. A positive imbalance makes Vzz more positive, but uneven p orbitals, which aren't counted, often outweigh it.", "Where the asymmetry is near 1, Vzz's sign and axis say little.", "The remaining notes are on the crystal's structure and ground state.", "The crystal's structure is within 0.1 Å of space group Fddd.", "The crystal's relaxation began in space group Fddd with 16 atoms in the primitive cell, and didn't keep that symmetry.", "The electrons with a U may settle in several states, and this is the lowest that a search found in this cell."]}, "run_times": {"this_property": ["Our DFT code, r²SCAN+U single point with electric field gradients (32 atoms, 96 k-points, spin-polarised): 5.1 min on 16 vCPUs (Intel Xeon).", "Our DFT code, r²SCAN+U single point (32 atoms, 96 k-points, spin-polarised): 7.1 min on 16 vCPUs (Intel Xeon).", "Together these used 3.2 vCPU-hours."]}}